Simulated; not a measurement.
{"formula": "Cs4V2O3(SO4)4", "space_group": "P-1", "property": "refractive index and optical absorption", "method": {"name": "r²SCAN by independent particles, moved to HSE06's gap, without excitons, local fields, phonons or spin–orbit coupling", "program": "dft", "known_error": "In our tests on 54 crystals with direct gaps over 1.2 eV, it missed the refractive index measured below the gap by 3% on average, while Abbe numbers were about a quarter too high, and absorption near the edge was often only half the measured."}, "notes": ["The onsets share the error of HSE06's gap. In our tests on 25 oxides of early transition metals to which it gave 2 to 4 eV, HSE06 missed the measured gap, mostly an edge of absorption, by 0.4 eV on average, and was usually too wide.", "Coordinates of k are in the reciprocal axes of the conventional cell.", "The remaining notes are on the crystal's structure and ground state.", "In our tests on thirteen oxides of pentavalent V, the gap in r²SCAN was from 13% narrower than the measured one to 30% wider, and more often wider."], "caution": "Some of these results are doubtful; see the notes after them.", "structure": {"cell": {"a": 8.214, "b": 11.085, "c": 11.849, "alpha": 79.83, "beta": 88.7, "gamma": 75.69}, "sites": [["Cs", "2i", 0.0321, 0.2789, 0.4126], ["Cs", "2i", 0.2622, 0.2164, 0.8881], ["Cs", "2i", 0.3185, 0.6895, 0.9014], ["Cs", "2i", 0.45, 0.8091, 0.4954], ["V", "2i", 0.1589, 0.9134, 0.1814], ["V", "2i", 0.2215, 0.5883, 0.2875], ["S", "2i", 0.1049, 0.0119, 0.6702], ["S", "2i", 0.1743, 0.4494, 0.1352], ["S", "2i", 0.3628, 0.0574, 0.2143], ["S", "2i", 0.4291, 0.4647, 0.6881], ["O", "2i", 0.0265, 0.4008, 0.142], ["O", "2i", 0.0741, 0.5758, 0.3734], ["O", "2i", 0.0659, 0.9477, 0.3807], ["O", "2i", 0.0708, 0.0302, 0.7997], ["O", "2i", 0.1267, 0.5935, 0.1338], ["O", "2i", 0.1665, 0.9015, 0.0508], ["O", "2i", 0.1804, 0.0923, 0.1711], ["O", "2i", 0.1962, 0.7543, 0.2536], ["O", "2i", 0.1821, 0.8783, 0.6749], ["O", "2i", 0.2135, 0.0937, 0.6257], ["O", "2i", 0.272, 0.4121, 0.25], ["O", "2i", 0.2841, 0.4193, 0.0419], ["O", "2i", 0.3324, 0.5955, 0.6665], ["O", "2i", 0.3453, 0.3769, 0.6519], ["O", "2i", 0.376, 0.0953, 0.3235], ["O", "2i", 0.3889, 0.9125, 0.2302], ["O", "2i", 0.4066, 0.5393, 0.3864], ["O", "2i", 0.4717, 0.099, 0.1266], ["O", "2i", 0.4984, 0.5772, 0.1945]], "relaxed_in": "r²SCAN", "starting_structure": "a calculated one from the Open Quantum Materials Database"}, "values": {"refractive_index_at_long_wavelengths": 1.68, "electronic_permittivity": 2.83, "refractive_index_at_589_nm": 1.72, "refractive_index_at_589_nm_by_polarisation": {"at 29° from c": 1.69, "at 45° from a": 1.73, "at 34° from b": 1.73}, "birefringence_at_long_wavelengths": 0.039, "birefringence_at_589_nm": 0.043, "abbe_number": 24, "onset_of_direct_absorption_at_1_per_μm_eV": 3.4, "onset_above_band_gap_eV": 0.01, "onset_of_direct_absorption_at_10_per_μm_eV": 3.84, "direct_absorption_at_589_nm_per_μm": 0, "efficiency_of_an_ideal_solar_cell_0.5_μm_thick_by_direct_absorption_percent": 0.7}, "ground_state": {"method": "r²SCAN", "program": "dft", "energy_above_hull_meV_per_atom": 0, "magnetic_order": "none"}, "notes_on_the_results": {"notes": ["Every transition is moved up by 1.24 eV, which makes the least direct gap 3.40 eV, as in HSE06. That is also its band gap.", "The transition across r²SCAN's least direct gap, at the zone-boundary point k = (0.5, 0.5, 0.5), is weak: its Kane energy 2|p|²/m is 0.01 eV, as a mean over polarisations. Several states lie at each end, and the Kane energy is summed over those at one end. The first transition at that point whose mean Kane energy is 1 eV or more lies 1.92 eV higher.", "Some polarisation reaches 1 per μm at 3.40 eV, but from 3.48 to 3.71 eV none does, and only at 3.77 eV do they all. The first polarisation lies at 43° from a and the last at 42° from c, 90° apart. In between, the strongest absorption falls back to 0.00 per μm, at 3.60 eV.", "Up to 10 eV, the mean ε₂, smoothed by 0.1 eV, has 9 peaks, of which the lowest in energy and the most prominent are 1.3 at 3.9 eV, 1.8 at 5.3 eV, 2.1 at 6.8 eV and 1.5 at 9.5 eV.", "A weaker band lies below the main absorption, and the onset at 1 per μm may be either's."]}, "run_times": {"this_property": ["HSE06 single point with band energies (58 atoms, 6 k-points, bands at 7 k-points): 74 s on 32 vCPUs (AMD EPYC).", "r²SCAN single point with independent-particle optics (58 atoms, 24 k-points, 12-point k-mesh for the optics, 423 bands, k·p interpolation between the k-points): 79 s on 16 vCPUs (AMD EPYC).", "r²SCAN single point with independent-particle optics (58 atoms, 24 k-points, 1 k-point for the optics, 108 empty bands): 56 s on 16 vCPUs (AMD EPYC).", "Together these used 75 vCPU-minutes."]}}